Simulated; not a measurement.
{"formula": "Na2HgO2", "space_group": "I4/mmm", "property": "point defect", "of": {"defect": "interstitial Hg"}, "method": {"name": "HSE06 supercell at one k-point, with the atoms held where r²SCAN left them after a search in PBEsol, and corrected for its size", "program": "VASP 6.6.1, with our DFT code for the band gap and the permittivities, and pydefect 0.10.1 for the correction"}, "notes": ["Charges from +2 to 0 were calculated, in a supercell of 60 atoms whose images lie 9.8 Å apart. There, at one mean-value k-point, away from Γ, VASP relaxed seven defect structures with PBEsol, and then, with r²SCAN, the best at each charge that the defect held. A relaxation stops, often at its first step in the second functional, once it is predicted to gain under 4 meV more in the first or 8 meV in the second, and that gain is counted. One that runs out of steps may have up to 50 meV left. The size correction (after Kumagai and Oba) uses a static permittivity of 5.8 to 7.3 by axis.", "Only its likeliest places were calculated, so a lower one may have been missed. Only the nearest neighbours are listed, so longer bonds may be left out.", "The remaining notes are on the crystal's structure and ground state.", "The gap in r²SCAN is typically 20 to 30% too narrow, by our tests."], "caution": "Some of these results are doubtful; see the notes after them.", "values": {"host_band_gap_eV": 2.96, "stable_charges": [2, 0], "further_charges_may_be_stable": true, "transition_levels": [{"charges": "+2/0", "above_valence_band_eV": 1.16, "below_conduction_band_eV": 1.79}]}, "structure": {"cell": {"a": 3.388, "c": 13.296}, "sites": [["Na", "4e", 0, 0, 0.3229], ["Hg", "2a", 0, 0, 0], ["O", "4e", 0, 0, 0.1487]], "relaxed_in": "r²SCAN", "starting_structure": "a measured one from the Crystallography Open Database"}, "ground_state": {"method": "r²SCAN", "program": "our DFT code", "energy_above_hull_meV_per_atom": 0, "magnetic_order": "none"}, "notes_on_the_results": {"notes": ["VASP then ran HSE06 on three of the defect's structures and on the perfect cell, with the atoms held. Those are the states that were stable in r²SCAN or might become so, and the hybrid hasn't tested any other charge. The valence-band top is the perfect cell's highest level, moved by r²SCAN's step from its k-point to the true top, and the gap of 3.0 eV is HSE06's by our DFT code. These values leave out spin–orbit coupling, which narrows the ground state's gap by 0.09 eV.", "As the Fermi level rises through the gap, the defect's charge goes from +2 to 0. (+2/0) lies 1.16 eV above the valence-band top and 1.79 eV below the conduction-band bottom. It takes more than one electron at once, but there the charge +1 lies 0.00 eV higher, so near that a negative U isn't shown. No negative state was found to be stable in the gap.", "Counting from the valence-band top, the study from r²SCAN's energies, in the same gap, has (+2/0) at 0.99 eV.", "At a charge of +2, it has 2 O at 2.05 Å, and one Na atom has moved 1.4 Å away from it. At a charge of 0, it has 2 Na at 2.61 Å and 4 Hg at 2.74 Å.", "No run was made at a negative charge, since the search stops where PBEsol shows no level of the defect's own for more electrons, so such a state isn't ruled out.", "HSE06 often makes so wide a gap too narrow, by a few tenths of an eV or, in the widest, by over 2 eV, so levels may lie further from one edge or both than is given, and one just inside the true gap may be missed.", "The remaining notes are on the crystal's structure and ground state.", "Learned potentials relaxed some other structures of this formula and put them higher, and DFT didn't calculate them, so one may still be lower."], "on_the_method": {"known_error": "This sort of defect wasn't checked systematically, but donors' levels deeper than 0.1 eV were 0.3 eV from measured ones on average, and anion vacancies' 0.5 eV."}}, "run_times": {"this_property": ["Our DFT code, r²SCAN single point (5 atoms, 147 k-points): 3 s on 4 vCPUs (AMD EPYC).", "Our DFT code, HSE06 single point with band energies, 2 runs (5 atoms, 147 k-points): 14 s (bands at 1 k-point) and 19 s (bands at 2 k-points) on 16 vCPUs (AMD EPYC).", "Our DFT code, r²SCAN single point with band energies (5 atoms, 243 k-points, bands at 4 k-points): 5 s on 4 vCPUs (AMD EPYC).", "Our DFT code, r²SCAN DFPT Γ-point phonons, permittivity and Born charges with their ground state (5 atoms, 243 k-points, further k-points of its own for the field's response): 24 s on 4 vCPUs (AMD EPYC).", "pydefect, finite-size charge corrections, 9 runs: 2 to 3 s each on 4 vCPUs (AMD EPYC), summing to 21 s.", "Its runs, timed or not, include those on the perfect crystal, and the semilocal search for the defect's structures."]}}